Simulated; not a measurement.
{"formula": "Ba5Si2N6", "space_group": "C2/m", "property": "refractive index and optical absorption", "method": {"name": "r²SCAN by independent particles, moved to HSE06's gap, without excitons, local fields, phonons or spin–orbit coupling", "program": "dft", "known_error": "In our tests on 54 crystals with direct gaps over 1.2 eV, it missed the refractive index measured below the gap by 3% on average, while Abbe numbers were about a quarter too high, and absorption near the edge was often only half the measured."}, "notes": ["The onsets share the error of HSE06's gap. In our tests on 150 semiconductors to which it gave 1 to 4 eV, HSE06 missed the measured gap by 0.3 eV on average, and was up to about 1 eV too narrow in ionic ones.", "Coordinates of k are in the reciprocal axes of the conventional cell.", "The remaining notes are on the crystal's structure and ground state.", "The gap in r²SCAN is typically 20 to 30% too narrow, by our tests."], "caution": "Some of these results are doubtful; see the notes after them.", "structure": {"cell": {"a": 6.995, "b": 10.653, "c": 13.645, "beta": 103.31}, "sites": [["Ba", "4g", 0, 0.1904, 0], ["Ba", "4h", 0, 0.2266, 0.5], ["Ba", "4i", 0.0994, 0, 0.6977], ["Ba", "8j", 0.0628, 0.3282, 0.7665], ["Si", "4i", 0.3443, 0, 0.4293], ["Si", "4i", 0.3541, 0, 0.9276], ["N", "4i", 0.379, 0, 0.0618], ["N", "4i", 0.3931, 0, 0.5666], ["N", "8j", 0.2238, 0.135, 0.3717], ["N", "8j", 0.2461, 0.1365, 0.8676]], "relaxed_in": "r²SCAN", "starting_structure": "a guess, made by putting other elements into another crystal's structure, and relaxing or resizing it with learned potentials"}, "values": {"refractive_index_at_long_wavelengths": 2.35, "electronic_permittivity": 5.53, "refractive_index_at_589_nm": 2.55, "refractive_index_at_589_nm_by_polarisation": {"at 32° from c": 2.45, "at 45° from a": 2.55, "along b": 2.64}, "birefringence_at_long_wavelengths": 0.061, "birefringence_at_589_nm": 0.191, "abbe_number": null, "onset_of_direct_absorption_at_1_per_μm_eV": 2.31, "onset_above_band_gap_eV": 0.36, "onset_of_direct_absorption_at_10_per_μm_eV": 3.24, "direct_absorption_at_589_nm_per_μm": 0.031, "efficiency_of_an_ideal_solar_cell_0.5_μm_thick_by_direct_absorption_percent": 14.4}, "ground_state": {"method": "r²SCAN", "program": "dft", "energy_above_hull_meV_per_atom": 34, "magnetic_order": "none"}, "notes_on_the_results": {"notes": ["Every transition is moved up by 0.66 eV, which makes the least direct gap 2.09 eV, as in HSE06. The band gap in HSE06 is 1.96 eV, and without phonons nothing is absorbed between the two.", "The transition across r²SCAN's least direct gap, at the zone-boundary point k = (0, 1, 0), is forbidden or nearly so: its Kane energy 2|p|²/m is under 0.01 eV. The first transition at that point whose mean Kane energy is 1 eV or more lies 2.54 eV higher.", "Some polarisation reaches 1 per μm at 2.16 eV, and at 2.91 eV all of them do, a spread of 0.75 eV. The first polarisation lies along b and the last at 30° from c, 90° apart. In between, the strongest absorption falls back to 1.1 per μm, at 2.24 eV.", "Up to 9 eV, the mean ε₂, smoothed by 0.1 eV, has a peak of 5.6 at 7.2 eV.", "Light of 589 nm lies above the direct gap, so the index there is the real part of a complex one, which we haven't tested and which can change fast with the wavelength. The mean index rises by 0.1409 from 656 to 486 nm, for an Abbe number of 11.0, which doesn't count, since the crystal absorbs at or near those wavelengths.", "Sunlight (AM1.5G) offers 15.6 mA/cm² above the band gap of 1.96 eV, of which a film 500 nm thick on a mirror, with no reflection at its front, absorbs 9.5 by direct transitions. With only the radiative loss of a perfect absorber with that gap, a film's efficiency would be 14.4%.", "The remaining notes are on the crystal's structure and ground state.", "Another structure of this formula, a measured one (COD 1005021) in space group P2_12_12_1, lies 33 meV per atom below the crystal."]}, "run_times": {"this_property": ["HSE06 single point with band energies (26 atoms, 32 k-points, bands at 5 k-points): 29 s on 32 vCPUs (AMD EPYC).", "r²SCAN single point with independent-particle optics (26 atoms, 32 k-points, 16-point k-mesh for the optics, 235 bands, k·p interpolation between the k-points): 72 s on 4 vCPUs (AMD EPYC).", "r²SCAN single point with independent-particle optics (26 atoms, 32 k-points, 1 k-point for the optics, 86 empty bands): 29 s on 4 vCPUs (AMD EPYC).", "Together these used 22 vCPU-minutes."]}}